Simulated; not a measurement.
{"formula": "NaNO2", "space_group": "Imm2", "property": "the electronic and static permittivities, Born charges and optical vibrations at Γ", "method": {"name": "the dielectric response, starting from the crystal as relaxed in r²SCAN+D4", "program": "our DFT code", "run_in": "r²SCAN+D4", "as_run": ["Our DFT code calculated the response to a field by perturbation theory in r²SCAN, and the vibrations at Γ from displacements in r²SCAN+D4, for the relaxed crystal."], "by_quantity": ["birefringence: r²SCAN, of the electrons alone, at long wavelengths; in size", "electronic permittivity: r²SCAN", "refractive index: r²SCAN, of the electrons alone, at long wavelengths"], "in_general": "Perturbation theory gives the electronic permittivity and, except in most magnets, the Born charges. Where it can't take the ground state's functional, another stands in. Harmonic vibrations give the ions' part. Against measurements, r²SCAN's electronic permittivity was typically 5% off (HSE06's 2%), at worst 31% high or 66% low, and the top frequency 3%. Across 120 crystals, r²SCAN's static permittivity was typically 4% off below 20, and 21% above. Our DFT code gives the electrons' response and force constants. A repeat uses VASP. Our own scripts take slopes where runs give only forces or Berry phases, impose symmetry and sum rules, find the modes, and apply Gonze and Lee's formulas."}, "notes": ["Our DFT code calculated the response to a field by perturbation theory in r²SCAN, and the vibrations at Γ from displacements in r²SCAN+D4, for the relaxed crystal."], "structure": {"cell": {"a": 3.463, "b": 5.378, "c": 5.491}, "sites": [["Na", "2a", 0, 0, 0], ["N", "2a", 0, 0, 0.4638], ["O", "4d", 0, 0.1963, 0.588]], "relaxed_in": "r²SCAN+D4", "starting_structure": "a measured one from the Crystallography Open Database"}, "values": {"electronic_permittivity": "2.2 (in r²SCAN)", "static_permittivity": 4.5, "refractive_index": "1.484 (in r²SCAN)", "birefringence": "0.291 (in r²SCAN)", "lowest_optical_vibration_at_Γ_in_cm⁻¹": 143, "highest_vibration_at_Γ_without_the_longitudinal_shift_in_cm⁻¹": 1369, "highest_vibration_at_Γ_with_the_longitudinal_shift_in_cm⁻¹": 1387}, "notes_on_the_results": {"notes": ["Electronic permittivity ε∞, with the ions held: 1.82 along a, 2.70 along b and 2.08 along c, with a mean of 2.20. Well below the gap and above the vibrations, the mean gives a refractive index of 1.484, and the birefringence is 0.291.", "Born charges in e, as means over directions: Na +1.10, N +0.91 (principal values −0.10, +0.21 and +2.62), O −1.00 (principal values −2.05, −0.50 and −0.46). For a shift and a field along c they are +1.06, +0.21 and −0.63.", "Static permittivity, with the ions free and the cell held: 3.83 along a, 5.94 along b and 3.58 along c, with a mean of 4.45. Of the 2.25 that the ions add to the mean, 0.56 comes from the vibration at 172 cm⁻¹ (kinetic energy 60% Na and 32% N), 0.56 from that at 219 cm⁻¹ (51% O and 47% Na) and 0.49 from that at 221 cm⁻¹ (67% Na and 24% O). The lowest vibration that adds 0.1 or more is at 170 cm⁻¹ (66% O, 19% Na and 15% N), and adds 0.32. The polar vibrations' mean frequency, weighted by what each adds and taken over inverse squares, is 205 cm⁻¹.", "Optical vibrations at Γ, without the longitudinal shift, in cm⁻¹: 143, 170*, 172*, 219*, 221*, 252*, 843*, 1250*, 1369*. Those marked * are infrared-active. The lowest one's kinetic energy is 100% O, and the highest one's 53% N and 47% O. With the field that a long polar wave brings, the highest frequency in any direction is 1387 cm⁻¹, and that vibration's kinetic energy is 60% N and 40% O."]}, "run_times": {"this_calculation": ["Our DFT code, r²SCAN+D4 finite-difference Γ-point phonons with their ground state (4 atoms, 180 k-points): 1.7 min on 4 vCPUs (AMD EPYC).", "Our DFT code, r²SCAN DFPT permittivity and Born charges with their ground state (4 atoms, 180 k-points): 37 s on 4 vCPUs (Intel Xeon).", "Together these used 9.3 vCPU-minutes."]}}